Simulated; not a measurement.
{"formula": "MgCo2NiC", "space_group": "P4/mmm", "property": "orbital make-up of the electronic states", "method": {"name": "r²SCAN, with Löwdin's projections of the states", "program": "our DFT code", "known_error": "In our tests on 61 crystals, our DFT code and VASP agreed within 0.05 eV on a centre and 1 point on a share nine times in ten, but another choice of orbitals often changes a share by 10 to 60% of itself, and typically moves a centre by 0.1 eV, or by 0.3 for an early metal's d and 0.7 for a metal's p."}, "notes": ["Our DFT code projects the states on free atoms' orbitals, made orthogonal by Löwdin's method, and our own script averages over energy, so counts and shares are approximate.", "A shell's centre is the mean energy of the middle 80% of its filled states, over all its element's atoms, and its marks are the means around their 10% and 90% points. Its count includes its share of the bonds, so a formally empty shell has one too.", "Energies are from the Fermi level, and states are counted down to −12 eV, or −17 for C 2p. A shell may have gaps between its marks, so its centre is a mean and needn't be a level. Weight in a distant band can pull a mark far out, and the centre too.", "Densities of states are of both spins, and are converged to about 5%, except beside narrow peaks and in dips. Those at the Fermi level are averaged over about 0.1 eV, so beside a steep edge they take in its tail.", "The rest of the states lies in shells that aren't named, such as most elements' outer s, or in no orbital, as between the atoms. Most metals' empty p shells aren't projected on, so their neighbours' counts and shares take in part of that weight.", "The remaining notes are on the crystal's structure and ground state.", "r²SCAN puts the magnetic metals Cr, Fe and Co too low in energy beside many of their compounds, so one that has been made can seem unstable, most of all where that element is among its competing phases.", "r²SCAN can give a metal moments that are too large, or that the real one lacks, and can choose the wrong order."], "values": {"filled_shells": {"Co 3d": {"electrons_per_atom": 7.8, "centre_eV": -2.34, "lower_mark_eV": -4.7, "upper_mark_eV": -0.8}, "Ni 3d": {"electrons_per_atom": 8.8, "centre_eV": -2.09, "lower_mark_eV": -4.2, "upper_mark_eV": -0.8}, "C 2p": {"electrons_per_atom": 3.6, "centre_eV": -5.56, "lower_mark_eV": -7.2, "upper_mark_eV": -2.3}}, "states_at_the_fermi_level_per_eV_per_atom": 0.17, "mean_states_per_eV_per_atom_in_ranges_from_the_fermi_level": {"−1.5 to 0 eV": 1.15, "−0.3 to 0 eV": 0.3, "0 to 0.3 eV": 0.16, "0 to 1.5 eV": 0.5}, "shares_at_the_fermi_level_percent": {"Co 3d": 76, "Ni 3d": 14, "C 2p": 3, "the rest": 7}, "states_at_the_fermi_level_per_eV_per_atom_of_its_element": {"Co 3d": 0.31, "Ni 3d": 0.11, "C 2p": 0.028}}, "structure": {"cell": {"a": 3.786, "c": 3.8}, "sites": [["Mg", "1a", 0, 0, 0], ["Co", "2e", 0, 0.5, 0.5], ["Ni", "1c", 0.5, 0.5, 0], ["C", "1d", 0.5, 0.5, 0.5]], "relaxed_in": "r²SCAN", "starting_structure": "a calculated one from the Alexandria database"}, "ground_state": {"method": "r²SCAN", "program": "our DFT code", "energy_above_hull_meV_per_atom": 37, "magnetic_order": "antiferromagnetic"}, "notes_on_the_results": {"notes": ["Within 1.5 eV of the Fermi level the density of states, per eV and atom and averaged over about 0.1 eV, is highest (2.14) at −1.00 eV. It stays above half of that from −2.18 to −0.63 eV, which reaches beyond those 1.5 eV. Within 1.5 eV of the Fermi level it is lowest (0.13) at +0.10 eV."]}, "run_times": {"this_property": ["Our DFT code, r²SCAN single point with density of states (5 atoms, 9×9×9 k-mesh, 17×17×17 k-mesh for the density of states, spin-polarised): 25 s on 16 vCPUs (AMD EPYC)."]}}